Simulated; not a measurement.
{"formula": "ZnBeSe2", "space_group": "R3m", "property": "orbital make-up of the electronic states", "method": {"name": "r²SCAN, with Löwdin's projections of the states", "program": "our DFT code", "known_error": "In our tests on 61 crystals, our DFT code and VASP agreed within 0.05 eV on a centre and 1 point on a share nine times in ten, but another choice of orbitals often changes a share by 10 to 60% of itself, and typically moves a centre by 0.1 eV, or by 0.3 for an early metal's d and 0.7 for a metal's p."}, "notes": ["Our DFT code projects the states on free atoms' orbitals, made orthogonal by Löwdin's method, and our own script averages over energy, so counts and shares are approximate.", "A shell's centre is the mean energy of the middle 80% of its filled states, over all its element's atoms, and its marks are the means around their 10% and 90% points. Its count includes its share of the bonds, so a formally empty shell has one too.", "In our tests against measurement (in arXiv:1505.05245 and arXiv:2007.11150), r²SCAN put the d states of Zn and Cd 1.6 to 3.2 eV too high.", "Energies are from the valence-band top, and states are counted down to −17 eV. A shell may have gaps between its marks, so its centre is a mean and needn't be a level. Weight in a distant band can pull a mark far out, and the centre too.", "The shares of the highest filled and the lowest empty state are means over any states that are degenerate with them. Those within 0.3 eV can differ, since a flatter band nearby can outweigh that state.", "These states are calculated without spin–orbit coupling, which would split Se 4p.", "The remaining notes are on the crystal's structure and ground state.", "The gap in r²SCAN is typically 20 to 30% too narrow, by our tests."], "caution": "Some of these results are doubtful; see the notes after them.", "structure": {"cell": {"a": 3.831, "c": 18.848}, "sites": [["Zn", "3a", 0, 0, 0], ["Be", "3a", 0, 0, 0.4991], ["Se", "3a", 0, 0, 0.1293], ["Se", "3a", 0, 0, 0.6169]], "relaxed_in": "r²SCAN", "starting_structure": "a calculated one from the Alexandria database"}, "values": {"filled_shells": {"Zn 3d": {"electrons_per_atom": 10.0, "centre_eV": -6.54, "lower_mark_eV": -6.8, "upper_mark_eV": -5.9}, "Se 4p": {"electrons_per_atom": 4.8, "centre_eV": -2.82, "lower_mark_eV": -5.4, "upper_mark_eV": -1.0}}, "shares_within_0.3_eV_of_the_valence_band_top_percent": {"Se 4p": 91, "Zn 3d": 6, "the rest": 3}, "shares_within_0.3_eV_of_the_conduction_band_bottom_percent": {"Se 4p": 3, "the rest": 96}, "shares_of_the_highest_filled_state_percent": {"Se 4p": 93, "Zn 3d": 6, "the rest": 2}, "shares_of_the_lowest_empty_state_percent": {"Se 4p": 3, "the rest": 97}}, "ground_state": {"method": "r²SCAN", "program": "our DFT code", "energy_above_hull_meV_per_atom": 42, "magnetic_order": "none"}, "notes_on_the_results": {"notes": ["The rest of the states lies in shells that aren't named, such as most elements' outer s, or in no orbital, as between the atoms. At the conduction-band bottom it is so large that the named shells are a poor description. Most metals' empty p shells aren't projected on, so their neighbours' counts and shares take in part of that weight."]}, "run_times": {"this_property": ["Our DFT code, r²SCAN single point with density of states (4 atoms, 8×8×8 k-mesh, 17×17×17 k-mesh for the density of states): 36 s on 4 vCPUs (AMD EPYC)."]}}